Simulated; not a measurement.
{"formula": "Na2In2GeS6", "space_group": "Cc", "property": "relaxed structure and ground state", "method": {"name": "rVV10", "program": "VASP 6.6.1", "in_general": "The crystal is relaxed with density functional theory in VASP, a plane-wave PAW code, using rVV10, a nonlocal van der Waals functional, with spin. DFT starts from a learned potential's guess (PET-MAD or PET-OMat) where that lies near the starting structure, and from the starting structure too where the guess goes far. A few collinear magnetic orders are tried wherever a moment survives, and the relaxation keeps the starting symmetry unless such an order lowers it. All this is at 0 K, for perfectly ordered crystals, without zero-point energy, spin–orbit coupling or a Hubbard U. VASP gives the energies, forces and stresses, and our own optimiser moves the atoms and the cell, with the stress corrected for the finite cutoff."}, "structure": {"cell": {"a": 12.326, "b": 7.782, "c": 12.463, "beta": 109.51}, "sites": [["Na", "4a", 0, 0.0776, 0], ["Na", "4a", 0.2187, 0.3014, 0.6667], ["In", "4a", 0.0385, 0.4185, 0.3121], ["In", "4a", 0.3505, 0.0665, 0.0043], ["Ge", "4a", 0.2909, 0.2282, 0.2516], ["S", "4a", 0.0187, 0.2741, 0.4826], ["S", "4a", 0.2108, 0.0014, 0.8057], ["S", "4a", 0.2137, 0.2586, 0.0619], ["S", "4a", 0.2505, 0.4616, 0.3404], ["S", "4a", 0.4137, 0.1992, 0.6241], ["S", "4a", 0.4838, 0.2345, 0.2999]], "relaxed_in": "rVV10", "starting_structure": "a measured one from the Crystallography Open Database", "before_relaxation": {"space_group": "Cc", "cell": {"a": 12.165, "b": 7.821, "c": 12.236, "beta": 108.66}, "sites": [["Na", "4a", 0, 0.0716, 0], ["Na", "4a", 0.2191, 0.316, 0.6571], ["In", "4a", 0.0347, 0.4207, 0.3075], ["In", "4a", 0.3517, 0.0651, 0.0025], ["Ge", "4a", 0.2895, 0.2224, 0.2519], ["S", "4a", 0.0154, 0.2778, 0.4767], ["S", "4a", 0.2127, 0.0024, 0.807], ["S", "4a", 0.2176, 0.2513, 0.0634], ["S", "4a", 0.2451, 0.4546, 0.3344], ["S", "4a", 0.4148, 0.1922, 0.6213], ["S", "4a", 0.4804, 0.2276, 0.3013]]}}, "values": {"volume_Å3_per_atom": 25.61, "density_g_per_cm3": 3.19, "formation_energy_eV_per_atom": -0.78, "band_gap_eV": 1.9, "least_direct_gap_eV": 1.9, "magnetic_order": "none"}, "measured": ["Measured at an unlisted temperature: a = 12.165 Å, b = 7.821 Å, c = 12.236 Å and β = 108.66° (Yohannan and Vidyasagar, Journal of Solid State Chemistry, 2016; COD 1561503). The relaxed volume is 2.2% larger. In the measured cell, the relaxed fractional coordinates put every atom within 0.15 Å of its measured place."], "notes_on_the_results": {"notes": ["Relaxed Na₂In₂GeS₆: space group Cc, 22 atoms in the primitive cell, 25.61 Å³ per atom, 3.19 g/cm³", "Neighbours: Na1 has 5 S at 2.76 to 3.07 Å [distorted NaS₅ trigonal bipyramid]. Na2 has 4 S at 2.75 to 2.93 Å [NaS₄, with angles of 95 to 124°]. In1 and In2 have 4 S at 2.49 to 2.55 Å [InS₄ tetrahedron, angles 95 to 117°]. Ge has 4 S (3 at 2.25 and 1 at 2.27 Å) [GeS₄ tetrahedron, angles 104 to 118°]. S1 and S5 have 2 In at 2.49 to 2.52 Å and 2 Na at 2.75 to 2.76 Å. S2, S3 and S6 have 1 Ge at 2.25 Å, 1 In at 2.53 to 2.55 Å and 1 Na at 2.84 to 2.93 Å. S4 has 1 Ge at 2.27 Å, 1 In at 2.54 Å and 2 Na at 2.77 and 3.07 Å. The shortest In–Ge distance is 3.62 Å, Na–Ge 3.63 Å, In–In 3.85 Å and Na–In 3.96 Å.", "DFT ends in this structure both from the starting structure and from a learned potential's guess.", "Formation energy: −0.780 eV per atom, from bcc Na (space group Im-3m), fcc In (space group Fm-3m, not its usual form), Ge (space group Fd-3m) and orthorhombic S₈ (space group Fddd).", "Magnetism: no moments survive from a start with parallel spins.", "Band gap (rVV10): 1.90 eV, direct, at Γ. The valence bands are as high at a point near k = (0, 0.17, 0), to within 0.01 eV. Here k is in the reciprocal axes of the conventional cell."]}, "run_times": {"this_calculation": ["The learned potential PET-MAD, first guess at the structure, which DFT may not use (22 atoms): 15 s on 4 vCPUs (AMD EPYC).", "VASP, rVV10 single point, 3 runs (22 atoms): from 2.2 min (15 k-points, spin-polarised, light settings) to 4.9 min (48 k-points) on 32 vCPUs, summing to 10 min.", "The learned potential PET-OMat, finite-difference Hessian to precondition DFT's relaxation, 2 runs (22 atoms): 9 to 11 s each on 4 vCPUs (AMD EPYC).", "VASP, rVV10 relaxation, 2 runs (22 atoms): 4.7 min (9 k-points, 5 steps) and 9.4 min (15 k-points, 4 steps) on 32 vCPUs (Intel Xeon).", "VASP, rVV10 single point with band energies (22 atoms, 24 k-points, bands at 86 k-points): 11 min on 32 vCPUs (AMD EPYC).", "Together these used 19 vCPU-hours."]}}